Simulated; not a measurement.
{"formula": "SrRhBi", "space_group": "Pnma", "property": "electric field gradients and quadrupole couplings", "method": {"name": "r²SCAN+rVV10", "program": "dft", "known_error": "In our tests on 74 crystals, 83 quadrupole couplings of various elements lay typically 10% from the measured ones, and within 25% four times in five, though small ones can be far off."}, "notes": ["The gradients are for atoms at rest. Vzz is the tensor's principal value of largest size. A coupling is the size of eQVzz/h, for the isotope's tabulated quadrupole moment Q (Stone, IAEA, INDC(NDS)-0833, 2021, and for Bi arXiv:2503.19488). The gradients are calculated with harder PAW data than usual, which can change the gradients at elements other than Bi by about a tenth.", "Spin–orbit coupling is left out, which can move the gradients at and beside Bi. In our tests it moved some heavy elements' by next to nothing, and Bi's in Bi₂Se₃ by over half."], "caution": "Some of these results are doubtful; see the notes after them.", "values": {"sites": {"Sr": {"Vzz_1e21_V_per_m2": 1.75, "asymmetry": 0.16, "isotope": "87Sr", "quadrupole_coupling_size_MHz": 12.9, "highest_NQR_line_MHz": 2.14}, "Rh": {"Vzz_1e21_V_per_m2": 6.23, "asymmetry": 0.17}, "Bi": {"Vzz_1e21_V_per_m2": 22.1, "asymmetry": 0.17, "Vzz_axis": "towards a neighbouring Rh", "isotope": "209Bi", "quadrupole_coupling_size_MHz": 226, "highest_NQR_line_MHz": 37.5}}}, "structure": {"cell": {"a": 7.748, "b": 4.807, "c": 7.975}, "sites": [["Sr", "4c", 0.0178, 0.25, 0.1911], ["Rh", "4c", 0.3112, 0.25, 0.9091], ["Bi", "4c", 0.1789, 0.25, 0.586]], "relaxed_in": "r²SCAN+rVV10", "starting_structure": "a calculated one from the Alexandria database"}, "ground_state": {"method": "r²SCAN+rVV10", "program": "dft", "energy_above_hull_meV_per_atom": 72, "magnetic_order": "none"}, "notes_on_the_results": {"notes": ["By Löwdin's projections, Bi's p orbital along the axis of Vzz holds 1.10 electrons, and the two across it 1.16 each on average. These counts move charge from anions to cations, so they compare only between sites with like neighbours, and to about 0.03 electron. In our tests an imbalance of under 0.2 electron followed the gradient poorly.", "At Sr and Rh, a coarser mesh of k-points may change the gradient by up to a quarter, or by 0.04 × 10²¹ V/m² where it is small.", "The remaining notes are on the crystal's structure and ground state.", "Another structure of this formula, one from Alexandria in space group P2_1/c, lies 9 meV per atom below the crystal."]}, "run_times": {"this_property": ["r²SCAN+rVV10 single point with electric field gradients, 2 runs (12 atoms, 800 eV cutoff): 35 s (648 k-points) and 41 s (300 k-points) on 16 vCPUs.", "r²SCAN+rVV10 single point (12 atoms, 300 k-points): 23 s on 16 vCPUs (Intel Xeon).", "Together these used 26 vCPU-minutes."]}}